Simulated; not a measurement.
{"formula": "MnScCl5", "space_group": "C2/c", "property": "refractive index and optical absorption", "method": {"name": "r²SCAN+U+rVV10 by independent particles, moved to HSE06's gap, without excitons, local fields, phonons or spin–orbit coupling", "program": "dft", "known_error": "We have no test on magnets, and in our tests on 54 other crystals with direct gaps over 1.2 eV, it missed the refractive index measured below the gap by 3% on average."}, "notes": ["In a magnet one shift for all transitions is crude, and those within an ion's own shell, which colour many such crystals, are missing.", "The onsets share the error of HSE06's gap. We have no test on such salts of divalent manganese, and in our tests on ten ionic halides without moments, to which it gave 4 to 6 eV, HSE06 was 1.1 to 2.6 eV narrower than the measured band gap.", "The remaining notes are on the crystal's structure and ground state.", "In our tests on five chlorides and bromides, the gap in r²SCAN with a U was up to 1.5 eV too narrow.", "r²SCAN+U+rVV10 can choose the wrong magnetic order, or give one to a crystal that really has none."], "structure": {"cell": {"a": 9.715, "b": 8.889, "c": 9.856, "beta": 119.89}, "sites": [["Mn", "4e", 0, 0.1428, 0.25], ["Sc", "4c", 0.25, 0.25, 0], ["Cl", "4e", 0, 0.694, 0.25], ["Cl", "8f", 0.1132, 0.3152, 0.1474], ["Cl", "8f", 0.1821, -0.021, 0.986]], "relaxed_in": "r²SCAN+U+rVV10 (U = 1.7 eV on Mn)", "starting_structure": "a calculated one from the Alexandria database"}, "values": {"refractive_index_at_long_wavelengths": 1.8, "electronic_permittivity": 3.24, "refractive_index_at_589_nm": 1.84, "refractive_index_at_589_nm_by_polarisation": {"at 11° from a": 1.83, "along b": 1.83, "at 19° from c": 1.86}, "birefringence_at_long_wavelengths": 0.03, "birefringence_at_589_nm": 0.032, "abbe_number": 27, "onset_of_direct_absorption_at_1_per_μm_eV": 4.69, "onset_above_band_gap_eV": 0.04, "onset_of_direct_absorption_at_10_per_μm_eV": 4.86, "direct_absorption_at_589_nm_per_μm": 0, "efficiency_of_an_ideal_solar_cell_0.5_μm_thick_by_direct_absorption_percent": 0.0}, "ground_state": {"method": "r²SCAN+U+rVV10", "program": "dft", "energy_above_hull_meV_per_atom": 92, "magnetic_order": "antiferromagnetic"}, "notes_on_the_results": {"notes": ["Every transition is moved up by 1.06 eV, which makes the least direct gap 4.66 eV, as in HSE06. That is also its band gap, to within 0.02 eV.", "The transition across r²SCAN+U+rVV10's least direct gap, at Γ, is weak: its Kane energy 2|p|²/m is 0.11 eV, as a mean over polarisations. The first transition at that point whose mean Kane energy is 1 eV or more lies 1.05 eV higher.", "Some polarisation reaches 1 per μm at 4.66 eV, and at 4.78 eV all of them do, a spread of 0.12 eV. The first polarisation lies along b and the last at 18° from c, 90° apart.", "Up to 12 eV, the mean ε₂, smoothed by 0.1 eV, has peaks of 2.9 at 5.8 eV, 2.7 at 7.4 eV, 2.4 at 9.6 eV and 2.9 at 11.2 eV."]}, "run_times": {"this_property": ["HSE06 single point with band energies (14 atoms, 18 k-points, bands at 5 k-points, spin-polarised): 75 s on 16 vCPUs (Intel Xeon).", "r²SCAN+U+rVV10 single point with independent-particle optics (14 atoms, 128 k-points, 64-point k-mesh for the optics, 148 bands, k·p interpolation between the k-points, spin-polarised): 98 s on 16 vCPUs (Intel Xeon).", "r²SCAN+U+rVV10 single point with independent-particle optics (14 atoms, 128 k-points, 1 k-point for the optics, 54 empty bands, spin-polarised): 88 s on 16 vCPUs (Intel Xeon).", "Together these used 70 vCPU-minutes."]}}